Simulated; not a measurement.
{"formula": "SrCeTcN4", "space_group": "P2_1/m", "property": "magnetic ground state among collinear orders", "method": {"name": "r²SCAN", "program": "dft", "known_error": "On compounds of Ce, Yb and the actinides in our tests, it told rightly whether a magnet has a net moment or is an antiferromagnet in 29 of 41, and gave moments to 30 of 43 that have no magnetic order. Its competing phases and elements may have used any of our builds. Put on one zero, their energies agreed within 0.13 meV per atom in nine of ten, but about one magnetic run in fifty ended in another state."}, "notes": ["The moments are spins alone, and a site's is that within a sphere whose radius is about 0.4 of its atom's shortest bond.", "r²SCAN leaves the 4f electron of trivalent Ce at the Fermi level, which can make an insulator a metal. A partly filled 4f shell has several states in r²SCAN, and a calculation can end in one that is up to 0.1 eV per atom above the lowest.", "Beside the open 4f shell of trivalent Ce, Eu or Yb, the gap in r²SCAN usually opens at the 4f levels, and was 4 to 8 times too narrow in our tests on five oxides.", "The moment on Ce is the spin alone, without the orbital moment, which opposes the spin and is usually larger."], "caution": "Some of these results are doubtful; see the notes after them.", "structure": {"cell": {"a": 6.051, "b": 5.773, "c": 7.078, "beta": 106.69}, "sites": [["Sr", "2e", 0.2148, 0.25, 0.4259], ["Ce", "2e", 0.2864, 0.25, 0.9452], ["Tc", "2e", 0.7462, 0.25, 0.8145], ["N", "2e", 0.9264, 0.25, 0.0619], ["N", "2e", 0.936, 0.25, 0.6582], ["N", "4f", 0.4486, 0.5049, 0.2222]], "relaxed_in": "r²SCAN", "starting_structure": "a calculated one from the Alexandria database"}, "values": {"magnetic_order": "antiferromagnetic", "kind_of_order_is_decided_in_this_method": false, "net_moment_μB_per_formula_unit": 0.0, "site_moments_μB": {"Ce": [0.84, -0.84]}, "list_of_orders": [{"order": "spins opposed in all of the Ce–Ce pairs at 3.79 Å, none at 5.79 Å and none at 6.94 Å", "energy_meV_per_magnetic_atom": -21}, {"order": "the ground state's order (spins opposed in all of the Ce–Ce pairs at 3.79 Å, none at 5.79 Å and all at 6.94 Å)", "energy_meV_per_magnetic_atom": -21}, {"order": "spins opposed in half of the Ce–Ce pairs at 3.79 Å, all at 5.79 Å, half at 6.94 Å and all at 7.09 Å", "energy_meV_per_magnetic_atom": -19.4}, {"order": "spins opposed in half of the Ce–Ce pairs at 3.79 Å, all at 5.79 Å, half at 6.94 Å and none at 7.09 Å", "energy_meV_per_magnetic_atom": -19.3}, {"order": "parallel spins", "energy_meV_per_magnetic_atom": 0}]}, "ground_state": {"method": "r²SCAN", "program": "dft", "energy_above_hull_meV_per_atom": 37}, "notes_on_the_results": {"notes": ["By their coarse meshes of k-points, the list's energies can be several meV off.", "The magnetic order is undecided, since the states that were compared may fill their orbitals differently. The values are for the one that ends lowest. Spins are opposed in all of the Ce–Ce pairs at 3.80 Å and in all at 4.74 Å. The spins form alternating (010) layers, 2.9 Å apart.", "This is the lowest state found from 13 collinear starts. The list's distances and energies, per Ce, are from rougher runs with fewer k-points, on the structure relaxed from parallel spins. With the two compared states relaxed and with the full k-points, this state lies 21 meV per Ce below parallel spins. The order that is lowest in the list has no final run to set against this one, so the pattern of the opposed spins is in doubt. The list leaves out further states, from −7.3 up.", "In our runs on such 4f spins, the parallel order and the best opposed one mostly lie within a few meV, so a difference this large probably comes from another filling of the 4f orbitals. So the order is in doubt."]}}